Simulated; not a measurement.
{"formula": "Ca5Al6O14", "space_group": "Cmc2_1", "property": "vacancy", "of": {"defect": "O vacancy", "site": ["O", "4a", 0, 0.1272, 0.6737], "charge": 0}, "method": {"name": "r²SCAN supercell, relaxed in a fixed cell", "program": "dft", "known_error": "In 25 pure metals the vacancy's energy was 0.3 eV from the measured one on average and up to 1.1 eV off, and O's in twelve oxides 0.8 eV and up to 1.9; no alloy or metallic compound was checked, and of magnetic compounds only two oxides, whose O vacancies were 0.3 and 0.9 eV too high."}, "notes": ["It is in a supercell of 100 atoms that repeats every 11.0 Å.", "In the compound the chemical potential of O is at most its element's, and wherever it is lower, the vacancy costs less by as much.", "Only the neutral defect was calculated, though in a crystal with a gap a charged one may cost less.", "An element's sites are numbered in the order in which the structure lists them.", "The remaining notes are on the crystal's structure and ground state.", "The gap in r²SCAN is typically 20 to 30% too narrow, by our tests."], "structure": {"cell": {"a": 11.265, "b": 10.978, "c": 10.284}, "sites": [["Ca", "4a", 0, 0.0246, 0], ["Ca", "8b", 0.1417, 0.3182, 0.0423], ["Ca", "8b", 0.1586, 0.3936, 0.4917], ["Al", "4a", 0, 0.201, 0.3018], ["Al", "4a", 0, 0.4988, 0.7784], ["Al", "8b", 0.1434, 0.1459, 0.7325], ["Al", "8b", 0.2442, 0.0985, 0.2657], ["O", "4a", 0, 0.1272, 0.6737], ["O", "4a", 0, 0.1987, 0.1328], ["O", "4a", 0, 0.3544, 0.3527], ["O", "4a", 0, 0.4929, 0.1093], ["O", "8b", 0.1271, 0.4358, 0.8562], ["O", "8b", 0.1263, 0.1317, 0.3702], ["O", "8b", 0.1593, 0.1488, 0.9015], ["O", "8b", 0.2152, 0.2766, 0.6656], ["O", "8b", 0.2261, 0.0249, 0.6565]], "relaxed_in": "r²SCAN", "starting_structure": "a measured one from the Crystallography Open Database"}, "values": {"formation_energy_with_its_atom_put_in_its_element_eV": 6.38, "the_same_with_no_atom_moved_eV": 6.73, "element_as": "O₂ molecules", "change_of_net_moment_muB": 0.0}, "ground_state": {"method": "r²SCAN", "program": "dft", "energy_above_hull_meV_per_atom": 0, "magnetic_order": "none"}, "notes_on_the_results": {"notes": ["Of the sites that DFT relaxed, the cheapest is O1.", "Relaxing moves the nearest atoms: 2 Al by 0.17 Å inwards on average.", "The crystal's gap in r²SCAN is 4.99 eV, and the vacancy leaves 2.0 electrons in it, about 1.9 eV above the valence band.", "A learned potential (PET-OMat) gave DFT its first guesses, and found no other low minimum by pushing the atoms around this vacancy. Also relaxed: O6, 0.05 eV higher (its largest move is Ca's 0.17 Å and its highest filled level lies about 1.8 eV above the valence band); O4, 0.10 eV higher (its largest move is Al's 0.12 Å and its highest filled level lies about 2.5 eV above the valence band); O7, 0.17 eV higher (its largest move is Ca's 0.21 Å and its highest filled level lies about 2.9 eV above the valence band); O2, 0.28 eV higher; O9, 0.29 eV higher; O3, 0.45 eV higher; O5, 0.48 eV higher; O8, 0.58 eV higher."]}, "run_times": {"this_property": ["The learned potential PET-OMat, relaxations of a supercell with a vacancy (99 atoms, 9 defect positions): 3.5 min on 16 vCPUs (Intel Xeon).", "r²SCAN relaxation in a fixed cell, 10 runs (9 k-points): from 41 s to 72 s (both of those: 99 atoms, 6 steps) on 16 vCPUs (AMD EPYC), summing to 8.6 min.", "r²SCAN single point, 31 runs: from 17 s (50 atoms, 32 k-points) to 76 s (99 atoms, 9 k-points, spin-polarised) on 16 vCPUs (AMD EPYC), summing to 25 min.", "r²SCAN single point (50 atoms, 18 k-points): 28 s on 4 vCPUs (AMD EPYC).", "Together these used 9.9 vCPU-hours.", "Its runs, timed or not, include those on the perfect crystal, but not any shared ones behind its element's energy."]}}